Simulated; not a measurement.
{"formula": "RbTl2ZnBr5", "space_group": "I4/mcm", "property": "relaxed structure and formation energy", "method": {"name": "r²SCAN+rVV10", "program": "our DFT code"}, "notes": ["A learned potential took the relaxation's first steps, and DFT finished it. No distortion of lower symmetry was looked for, except any that an order of spins or orbitals brings, so the crystal may be unstable against one.", "The values with spin–orbit coupling rest on a further run, with no atom moved. All the others leave it out. In our tests on six compounds, our DFT code and VASP differed by 0.01 eV per atom on average in the coupling's effect on the formation energy.", "The hull is built from a list of measured and predicted phases of these elements, in the same method. Most of those were relaxed by a learned potential and then loosely by DFT, which in a few left the potential's cell as it was.", "Without spin–orbit coupling, which lowers free atoms of Tl, Pb, Bi and Po, the cohesive energy is too high.", "A label such as Br1 counts that element's sites, in the structure's order.", "The formation energy is relative to bcc Rb, hcp Tl, hcp Zn and solid Br₂.", "Our list of phases has no other structure of this formula, so none was compared.", "Without spin–orbit coupling, the gap in r²SCAN+rVV10 of a halide of Tl or Pb is typically about 10% too narrow.", "With spin–orbit coupling a gap in r²SCAN+rVV10 is usually too narrow, so it needn't be nearer the real one than the gap without."], "values": {"formation_energy_eV_per_atom": -1.244, "energy_above_hull_meV_per_atom": 0, "cohesive_energy_eV_per_atom": 2.87, "band_gap_eV": 3.35, "gap_is_direct": true, "least_direct_gap_eV": 3.35, "density_g_per_cm3": 5.61, "volume_Å3_per_atom": 31.52, "magnetic_order": "none", "formation_energy_with_spin_orbit_eV_per_atom": -1.204, "band_gap_with_spin_orbit_eV": 3.02, "least_direct_gap_with_spin_orbit_eV": 3.02, "dimensions_of_bonding": 3, "is_polar": false, "nearest_neighbours_Å": {"Zn–Br": 2.4, "Tl–Br": 3.29, "Rb–Br": 3.6}, "neighbours": {"Rb": "10 Br (8 at 3.60 and 2 at 3.77 Å)", "Tl": "8 Br (4 at 3.29 and 4 at 3.52 Å) and 1 Tl at 3.76 Å", "Zn": "4 Br at 2.40 Å [ZnBr₄ tetrahedron, angles 104 to 112°]", "Br1": "4 Tl at 3.29 Å and 2 Rb at 3.77 Å", "Br2": "1 Zn at 2.40 Å, 3 Tl (1 at 3.29 and 2 at 3.52 Å) and 2 Rb at 3.60 Å"}, "lowest_mixture_of_other_formulas": [{"formula": "Tl3ZnBr5", "space_group": "I4/mcm", "share_of_atoms": 0.5, "formation_energy_eV_per_atom": -0.993, "structure_is_from": "Alexandria"}, {"formula": "Rb2ZnBr4", "space_group": "P2_1/m", "share_of_atoms": 0.389, "formation_energy_eV_per_atom": -1.627, "structure_is_by_analogy": true}, {"formula": "TlBr", "space_group": "Pm-3m", "share_of_atoms": 0.111, "formation_energy_eV_per_atom": -0.954, "structure_is_from": "the Materials Project"}], "energy_above_that_mixture_meV_per_atom": -9}, "structure": {"cell": {"a": 8.674, "c": 15.08}, "sites": [["Rb", "4a", 0, 0, 0.25], ["Tl", "8h", 0.1533, 0.6533, 0], ["Zn", "4b", 0, 0.5, 0.25], ["Br", "4c", 0, 0, 0], ["Br", "16l", 0.1543, 0.6543, 0.3482]], "relaxed_in": "r²SCAN+rVV10", "before_relaxation": {"source": "a calculated one from the Alexandria database", "space_group": "I4/mcm", "cell": {"a": 9.012, "c": 15.372}, "sites": [["Rb", "4a", 0, 0, 0.25], ["Tl", "8h", 0.161, 0.661, 0], ["Zn", "4b", 0, 0.5, 0.25], ["Br", "4c", 0, 0, 0], ["Br", "16l", 0.1496, 0.6496, 0.3483]]}}, "notes_on_the_results": {"notes": ["Through its 8 Br, Tl shares faces with 5 Tl, edges with 2 Zn, and corners with 2 Tl and 2 Zn. Through its 4 Br, Zn shares edges with 4 Tl, and corners with 4 Tl. That count leaves out Rb.", "The relaxed crystal is itself among the listed phases, one from Alexandria.", "No moments survive from a start with parallel spins.", "The band gap is direct, at the zone-boundary point k = (0, 0, 1). Here k is in the reciprocal axes of the conventional cell."], "on_the_method": {"known_error": "On compounds with a large volume per atom in our tests, it missed measured formation enthalpies by 0.06 eV per atom and volumes by 1.7% on average. Its competing phases and elements may have used any of our builds. Put on one zero, their energies agreed within 0.13 meV per atom in nine of ten, but about one magnetic run in fifty ended in another state."}}, "run_times": {"relaxation_and_ground_state": ["The learned potential PET-MAD, first guess at the structure, which DFT may not use (18 atoms): 10 s on 4 vCPUs (Intel Xeon).", "Our DFT code, r²SCAN+rVV10 single point, 2 runs (18 atoms, 16 k-points): 8 s and 20 s (spin-polarised) on 4 vCPUs.", "Our DFT code, r²SCAN+rVV10 relaxation, 2 runs (18 atoms): 6 s (16 k-points, 6 steps) and 9 s (75 k-points, 2 steps) on 16 vCPUs.", "Our DFT code, r²SCAN+rVV10 single point with band energies, 2 runs (18 atoms, 16 k-points): 7 s (bands at 15 k-points) and 9 s (bands at 38 k-points) on 16 vCPUs (Intel Xeon).", "Our DFT code, r²SCAN+rVV10 single point with band energies (18 atoms, 16 k-points, bands at 7 k-points): 16 s on 4 vCPUs (AMD EPYC).", "Our DFT code, r²SCAN+rVV10+SOC single point with band energies, 2 runs (18 atoms, 16 k-points): 18 s (bands at 9 k-points) and 42 s (with a search for the band edges over many further k-points) on 16 vCPUs (Intel Xeon).", "Together these used 28 vCPU-minutes."]}}